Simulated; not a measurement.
{"formula": "ScGaO3", "space_group": "R-3", "property": "dielectric response", "method": {"name": "r²SCAN perturbation theory, at 0 K", "program": "dft", "known_error": "In our tests against measurements, in r²SCAN, electronic permittivities under 5, in transition metals' compounds, were typically 10% off (4 crystals), and static ones under 20 were 4% off (85, mostly measured at room temperature)."}, "notes": ["The indices and the reflectance, at normal incidence, hold well below the gap and above the vibrations, and the polarisability is by Clausius and Mossotti's relation. A single permittivity is a mean over directions, and the single index and the reflectance follow from the mean electronic permittivity. The principal indices are listed lowest first, and the birefringence is their spread.", "Tensors have x along a and y in the plane of a and b, and a Born tensor is that of the atom at its site's listed position, with a row for each direction of the field.", "The listed frequencies are harmonic, at Γ and transverse, with each degenerate set given once. Stability away from Γ wasn't calculated.", "The remaining notes are on the crystal's structure and ground state.", "The gap in r²SCAN is typically 20 to 30% too narrow, by our tests."], "caution": "The crystal's structure or ground state is in some doubt; see the notes after the results.", "structure": {"cell": {"a": 5.157, "c": 13.856}, "sites": [["Sc", "6c", 0, 0, 0.141], ["Ga", "6c", 0, 0, 0.3519], ["O", "18f", 0.0158, 0.3099, 0.2529]], "relaxed_in": "r²SCAN", "starting_structure": "a calculated one from the Alexandria database"}, "values": {"static_permittivity": 17.2, "electronic_permittivity": 4.26, "ionic_permittivity": 12.9, "refractive_index": 2.06, "principal_refractive_indices": [2.023, 2.084, 2.084], "birefringence": 0.061, "reflectance_below_the_gap": 0.121, "electronic_polarisability_Å3_per_formula_unit": 6.61, "static_permittivity_tensor": [[16.1, 0, 0], [0, 16.1, 0], [0, 0, 19.3]], "electronic_permittivity_tensor": [[4.34, 0, 0], [0, 4.34, 0], [0, 0, 4.09]], "born_charges_e": [{"site": "Sc", "mean": 3.82, "tensor": [[3.98, 0.06, 0], [-0.06, 3.98, 0], [0, 0, 3.51]]}, {"site": "Ga", "mean": 3.41, "tensor": [[3.4, -0.08, 0], [0.08, 3.4, 0], [0, 0, 3.42]]}, {"site": "O", "mean": -2.41, "tensor": [[-2.58, 0.19, -0.48], [0.17, -2.34, -0.33], [-0.56, -0.33, -2.31]]}], "infrared_active_frequencies_cm-1": [239, 271, 314, 358, 426, 496, 520, 598], "permittivity_that_each_adds": [0.07, 4.51, 4.68, 0.0, 2.95, 0.54, 0.16, 0.01], "other_optical_frequencies_cm-1": [174, 241, 251, 297, 329, 413, 424, 517, 615, 678], "highest_polar_longitudinal_frequency_cm-1": 718}, "ground_state": {"method": "r²SCAN", "program": "dft", "energy_above_hull_meV_per_atom": 56, "magnetic_order": "none"}, "notes_on_the_results": {"notes": ["Of the 12.9 that the ions add to the mean permittivity, 4.68 comes from the vibration at 314 cm⁻¹ (kinetic energy 76% O and 17% Sc), 4.51 from that at 271 cm⁻¹ (74% O, 14% Ga and 12% Sc) and 2.95 from that at 426 cm⁻¹ (87% O). The polar vibrations' mean frequency, weighted by what each adds and taken over inverse squares, is 317 cm⁻¹.", "The lowest optical vibration's kinetic energy is 85% Ga and 15% Sc, and the highest one's 100% O.", "The structure's symmetry forbids piezoelectricity.", "The remaining notes are on the crystal's structure and ground state.", "The crystal lies 56 meV per atom above another structure of this formula, one from the Materials Project in space group P6_3cm."]}, "run_times": {"this_property": ["r²SCAN DFPT Γ-point phonons, permittivity and Born charges with their ground state (10 atoms, 98 k-points, further k-points of its own for the field's response): 17 s on 16 vCPUs (Intel Xeon)."]}}